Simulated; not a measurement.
{"formula": "RbLiFeSe2", "space_group": "I-4m2", "property": "relaxed structure and formation energy", "method": {"name": "r²SCAN", "program": "dft", "known_error": "On compounds other than oxides and halides in our tests, it missed measured formation enthalpies by 0.06 eV per atom and volumes by 1.6% on average. Its competing phases and elements may have used any of our builds. Put on one zero, their energies agreed within 0.13 meV per atom in nine of ten, but about one magnetic run in fifty ended in another state."}, "notes": ["A learned potential took the relaxation's first steps, and DFT finished it. No distortion of lower symmetry was looked for, except any that an order of spins or orbitals brings, so the crystal may be unstable against one.", "The hull is built from a list of measured and predicted phases of these elements, in the same method. Most of those were relaxed by a learned potential and then loosely by DFT, which in a few left the potential's cell as it was.", "In our tests the cohesive energies of 22 transition metals missed by 0.4 eV per atom on average, and a compound carries its elements' errors in proportion.", "Our list of phases has no other structure of this formula, so none was compared.", "Its gap is called direct or indirect in the zone of the magnetic cell, which is 4 times as large as the crystal's primitive cell and folds its bands.", "r²SCAN's large moments can open a gap in a chalcogenide or pnictide of Fe, Co or Ni that is really a metal, as FeSe is, though a real gap may also be over twice as wide.", "r²SCAN can choose the wrong magnetic order, or give one to a crystal that really has none.", "r²SCAN puts the magnetic metals Cr, Fe and Co too low in energy beside many of their compounds, so this crystal's energy above the hull may be too high."], "structure": {"cell": {"a": 4.215, "c": 13.798}, "sites": [["Rb", "2a", 0, 0, 0], ["Li", "2c", 0, 0.5, 0.25], ["Fe", "2d", 0, 0.5, 0.75], ["Se", "4e", 0, 0, 0.3478]], "relaxed_in": "r²SCAN", "before_relaxation": {"source": "a calculated one from the Alexandria database", "space_group": "I-4m2", "cell": {"a": 4.178, "c": 14.157}, "sites": [["Rb", "2a", 0, 0, 0], ["Li", "2c", 0, 0.5, 0.25], ["Fe", "2d", 0, 0.5, 0.75], ["Se", "4e", 0, 0, 0.3485]]}}, "values": {"formation_energy_eV_per_atom": -1.05, "energy_above_hull_meV_per_atom": 33, "cohesive_energy_eV_per_atom": 3.46, "band_gap_eV": 0.68, "gap_is_direct": false, "least_direct_gap_eV": 0.75, "density_g_per_cm3": 4.15, "volume_Å3_per_atom": 24.52, "magnetic_order": "antiferromagnetic", "kind_of_order_is_decided_in_this_method": true, "net_moment_μB_per_formula_unit": 0.0, "dimensions_of_bonding": 3, "is_polar": false, "nearest_neighbours_Å": {"Fe–Se": 2.5, "Li–Se": 2.5, "Rb–Se": 3.65}, "neighbours": {"Rb": "8 Se at 3.65 Å [RbSe₈ cube]", "Li": "4 Se at 2.50 Å and 4 Fe at 2.98 Å [LiSe₄ tetrahedron, angles 107 to 115°]", "Fe": "4 Se at 2.50 Å and 4 Li at 2.98 Å [FeSe₄ tetrahedron, angles 107 to 115°]", "Se": "2 Li at 2.50 Å, 2 Fe at 2.50 Å and 4 Rb at 3.65 Å"}, "lowest_mixture_of_other_formulas": [{"formula": "Rb3Fe2Se4", "space_group": "Pnma", "share_of_atoms": 0.45, "formation_energy_eV_per_atom": -1.031, "structure_is_from": "the Materials Project"}, {"formula": "Li2Se", "space_group": "Fm-3m", "share_of_atoms": 0.3, "formation_energy_eV_per_atom": -1.429, "structure_is_from": "the Materials Project"}, {"formula": "RbFeSe2", "space_group": "C2/c", "share_of_atoms": 0.2, "formation_energy_eV_per_atom": -0.952, "structure_is_from": "the Materials Project"}, {"formula": "Fe", "share_of_atoms": 0.05}], "energy_above_that_mixture_meV_per_atom": 33}, "notes_on_the_results": {"notes": ["Through its 4 Se, Li shares edges with 4 Fe, and corners with 4 Li (Li–Se–Li 115°). Through its 4 Se, Fe shares edges with 4 Li, and corners with 4 Fe (Fe–Se–Fe 115°). That count leaves out Rb.", "The formation energy is relative to bcc Rb, bcc Li, ferromagnetic bcc Fe and trigonal Se.", "In its magnetic order, a distortion shifts atoms by up to 0.04 Å, which is averaged out in the structure that is given. Before that averaging, Fe has 4 Se (1 at 2.49, 2 at 2.50 and 1 at 2.52 Å)."]}, "run_times": {"relaxation_and_ground_state": ["The learned potential PET-OMat, first guess at the structure, which DFT may not use (5 atoms): 9 s on 4 vCPUs (AMD EPYC).", "r²SCAN single point, 6 runs (spin-polarised): from 40 s (5 atoms, 400 k-points, light settings) to 1.7 min (5 atoms, 800 k-points) on 4 vCPUs (Intel Xeon), summing to 5.8 min.", "r²SCAN single point (10 atoms, 288 k-points, spin-polarised, light settings): 43 s on 16 vCPUs (Intel Xeon).", "r²SCAN relaxation (5 atoms, 400 k-points, spin-polarised, 5 steps): 63 s on 16 vCPUs (Intel Xeon).", "r²SCAN single point, 2 runs (light settings): 9 s (5 atoms, 400 k-points) and 42 s (10 atoms, 200 k-points, spin-polarised) on 4 vCPUs (Intel Xeon).", "r²SCAN single point, 4 runs (spin-polarised): from 30 s (10 atoms, 288 k-points) to 2.4 min (20 atoms, 144 k-points) on 16 vCPUs (Intel Xeon), summing to 6.4 min.", "r²SCAN relaxation, 4 runs (spin-polarised): from 27 s (10 atoms, 80 k-points, 5 steps) to 2.8 min (20 atoms, 144 k-points, 2 steps) on 16 vCPUs (Intel Xeon), summing to 6.0 min.", "r²SCAN single point with band energies, 2 runs (20 atoms, 144 k-points, spin-polarised): 3.8 min (bands at 162 k-points) and 3.8 min (bands at 60 k-points) on 16 vCPUs (Intel Xeon).", "Together these used 6.3 vCPU-hours."]}}